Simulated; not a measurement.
{"formula": "MgSnTe2", "space_group": "R-3m", "property": "electric field gradients and quadrupole couplings", "method": {"name": "r²SCAN+rVV10", "program": "dft", "known_error": "In our tests on 74 crystals, 83 quadrupole couplings of various elements lay typically 10% from the measured ones, and within 25% four times in five, though small ones can be far off."}, "notes": ["The gradients are for atoms at rest. Vzz is the tensor's principal value of largest size. A coupling is the size of eQVzz/h, for the isotope's tabulated quadrupole moment Q (Stone, IAEA, INDC(NDS)-0833, 2021).", "Spin–orbit coupling is left out, which can move the gradients at and beside Sn and Te. In our tests it moved some heavy elements' by next to nothing, and Bi's in Bi₂Se₃ by over half."], "caution": "Some of these results are doubtful; see the notes after them.", "structure": {"cell": {"a": 4.354, "c": 21.33}, "sites": [["Mg", "3a", 0, 0, 0], ["Sn", "3b", 0, 0, 0.5], ["Te", "6c", 0, 0, 0.2569]], "relaxed_in": "r²SCAN+rVV10", "starting_structure": "a calculated one from the Alexandria database"}, "values": {"sites": {"Mg": {"Vzz_1e21_V_per_m2": 0.12, "asymmetry": 0.0, "Vzz_axis": "along c", "isotope": "25Mg", "quadrupole_coupling_size_MHz": 0.569, "highest_NQR_line_MHz": 0.171}, "Sn": {"Vzz_1e21_V_per_m2": 0.98, "asymmetry": 0.0}, "Te": {"Vzz_1e21_V_per_m2": 3.54, "asymmetry": 0.0}}}, "ground_state": {"method": "r²SCAN+rVV10", "program": "dft", "energy_above_hull_meV_per_atom": 54, "magnetic_order": "none"}, "notes_on_the_results": {"notes": ["At Sn and Te, a coarser mesh of k-points may change the gradient by up to a quarter, or by 0.04 × 10²¹ V/m² where it is small.", "The remaining notes are on the crystal's structure and ground state.", "The ground state's bands, in r²SCAN+rVV10, touch or overlap only slightly, and that functional can close a real gap."]}, "run_times": {"this_property": ["r²SCAN+rVV10 single point with electric field gradients, 2 runs (4 atoms): 10 s (4,000 k-points) and 16 s (8,788 k-points) on 16 vCPUs (AMD EPYC)."]}}